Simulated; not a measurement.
{"formula": "BeN6O14", "space_group": "Fdd2", "property": "relaxed structure and formation energy", "method": {"name": "r²SCAN+rVV10", "program": "dft", "known_error": "On crystals of molecules or chains in our tests, it missed measured formation enthalpies by 0.07 eV per atom and volumes by 3% on average. Its competing phases and elements may have used any of our builds. Put on one zero, their energies agreed within 0.13 meV per atom in nine of ten, but about one magnetic run in fifty ended in another state."}, "notes": ["The hull is built from a list of measured and predicted phases of these elements, in the same method. Most of those were relaxed by a learned potential and then loosely by DFT, which in a few left the potential's cell as it was.", "The cohesive energy is relative to free atoms, and not to free molecules.", "A label such as N1 counts that element's sites, in the structure's order.", "The formation energy is relative to hcp Be, N₂ molecules and O₂ molecules.", "Our list of phases has no other structure of this formula, so none was compared."], "caution": "Some of these results are doubtful; see the notes after them.", "values": {"formation_energy_eV_per_atom": -0.463, "energy_above_hull_meV_per_atom": 31, "cohesive_energy_eV_per_atom": 3.92, "band_gap_eV": 1.76, "gap_is_direct": false, "least_direct_gap_eV": 1.77, "density_g_per_cm3": 2.2, "volume_Å3_per_atom": 11.37, "magnetic_order": "none", "dimensions_of_bonding": 0, "is_polar": true, "nearest_neighbours_Å": {"N–O": 1.08, "Be–O": 1.62}, "neighbours": {"Be": "4 O (2 at 1.62 and 2 at 1.65 Å) [BeO₄ tetrahedron, angles 103 to 124°]", "N1": "1 O at 1.08 Å", "N2 and N3": "3 O at 1.22 to 1.32 Å", "O1, O4, O6 and O7": "1 N at 1.22 to 1.24 Å", "O2 and O5": "1 N at 1.27 to 1.32 Å and 1 Be at 1.62 to 1.65 Å", "O3": "1 N at 1.08 Å"}, "lowest_mixture_of_other_formulas": [{"formula": "N2O4", "space_group": "Im-3", "share_of_atoms": 0.643, "formation_energy_eV_per_atom": -0.233, "structure_is_from": "the Materials Project"}, {"formula": "Be4O(NO3)6", "space_group": "P3", "share_of_atoms": 0.345, "formation_energy_eV_per_atom": -0.997}, {"formula": "O2", "space_group": "C2/m", "share_of_atoms": 0.012, "formation_energy_eV_per_atom": -0.068, "structure_is_from": "the Materials Project"}], "energy_above_that_mixture_meV_per_atom": 31}, "structure": {"cell": {"a": 13.255, "b": 23.803, "c": 6.054}, "sites": [["Be", "8a", 0, 0, -0.0058], ["N", "16b", 0.0111, 0.1787, 0.6482], ["N", "16b", 0.1006, 0.4414, 0.2096], ["N", "16b", 0.0979, 0.0569, 0.274], ["O", "16b", 0.0138, 0.0724, 0.334], ["O", "16b", 0.0315, 0.4429, 0.3557], ["O", "16b", 0.0424, 0.1761, 0.483], ["O", "16b", 0.0729, 0.3247, 0.5986], ["O", "16b", 0.1031, 0.0182, 0.1189], ["O", "16b", 0.1119, 0.2351, 0.8873], ["O", "16b", 0.1227, 0.1443, 0.8923]], "relaxed_in": "r²SCAN+rVV10", "before_relaxation": {"source": "a calculated one from the Open Quantum Materials Database", "space_group": "Fdd2", "cell": {"a": 12.851, "b": 23.022, "c": 5.968}, "sites": [["Be", "8a", 0, 0, 0], ["N", "16b", 0.0106, 0.1807, 0.6489], ["N", "16b", 0.0978, 0.4404, 0.2069], ["N", "16b", 0.1057, 0.0578, 0.2765], ["O", "16b", 0.0186, 0.076, 0.3333], ["O", "16b", 0.0288, 0.4401, 0.3623], ["O", "16b", 0.043, 0.1782, 0.4753], ["O", "16b", 0.0611, 0.3248, 0.6034], ["O", "16b", 0.1086, 0.0164, 0.1215], ["O", "16b", 0.1165, 0.237, 0.8836], ["O", "16b", 0.1231, 0.1419, 0.8819]]}}, "notes_on_the_results": {"notes": ["DFT reaches this structure both by itself and after a learned potential has taken the relaxation's first steps. No distortion of lower symmetry was looked for, except any that an order of spins or orbitals brings, so the crystal may be unstable against one.", "Through its 4 O, Be shares corners with 4 N. Through its 1 O, N1 shares no corner. Through their 3 O, N2 and N3 each share a corner with 1 Be.", "The strongest bonds, judged by their lengths, form separate BeN₄O₁₂ and NO groups, and the shortest contact between those is N–O at 2.24 Å.", "No moments survive from a start with parallel spins.", "The band gap is indirect, from a point near k = (0.17, 0, 0.4) to Γ. The least direct gap lies at Γ. Here k is in the reciprocal axes of the conventional cell.", "In our tests on crystals of molecules, so narrow a gap in r²SCAN+rVV10 was typically 25 to 40% narrower than HSE06's, which may itself be too narrow."]}, "run_times": {"relaxation_and_ground_state": ["The learned potential PET-MAD, first guess at the structure, which DFT may not use (42 atoms): 20 s on 4 vCPUs (Intel Xeon).", "r²SCAN+rVV10 single point, 2 runs (42 atoms, 20 k-points, spin-polarised): 43 to 53 s each on 4 vCPUs (Intel Xeon 6975P-C).", "r²SCAN+rVV10 relaxation, 3 runs (42 atoms): from 3 s (15 k-points, 3 steps) to 8 s (20 k-points, 14 steps) on one H100 GPU, summing to 17 s.", "r²SCAN+rVV10 relaxation (42 atoms, 96 k-points, 2 steps): 15 s on 16 vCPUs (AMD EPYC).", "r²SCAN+rVV10 single point with band energies, 2 runs (42 atoms, 20 k-points): 36 s (bands at 46 k-points) and 43 s (bands at 11 k-points) on 4 vCPUs.", "Together these used 17 vCPU-minutes and 17 s of an H100."]}}